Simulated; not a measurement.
{"formula": "GdZnPO", "space_group": "R-3m", "property": "relaxed structure and formation energy", "method": {"name": "r²SCAN", "program": "dft", "known_error": "On compounds other than oxides and halides in our tests, it missed measured formation enthalpies by 0.06 eV per atom and volumes by 1.6% on average. Its competing phases and elements may have used any of our builds. Put on one zero, their energies agreed within 0.13 meV per atom in nine of ten, but about one magnetic run in fifty ended in another state."}, "notes": ["A learned potential took the relaxation's first steps, and DFT finished it. No distortion of lower symmetry was looked for, except any that an order of spins or orbitals brings, so the crystal may be unstable against one.", "The hull is built from a list of measured and predicted phases of these elements, in the same method. Most of those were relaxed by a learned potential and then loosely by DFT, which in a few left the potential's cell as it was.", "Its gap is called direct or indirect in the zone of the magnetic cell, which is twice as large as the crystal's primitive cell and folds its bands.", "The gap in r²SCAN is typically 20 to 30% too narrow, by our tests.", "r²SCAN can choose the wrong magnetic order, or give one to a crystal that really has none."], "caution": "Some of these results are doubtful; see the notes after them.", "values": {"formation_energy_eV_per_atom": -2.047, "energy_above_hull_meV_per_atom": 0, "cohesive_energy_eV_per_atom": 4.98, "band_gap_eV": 1.35, "gap_is_direct": false, "least_direct_gap_eV": 1.41, "density_g_per_cm3": 6.65, "volume_Å3_per_atom": 16.83, "magnetic_order": "antiferromagnetic", "kind_of_order_is_decided_in_this_method": true, "net_moment_μB_per_formula_unit": 0.0, "dimensions_of_bonding": 3, "is_polar": false, "nearest_neighbours_Å": {"Gd–O": 2.29, "Zn–P": 2.37}, "neighbours": {"Gd": "4 O (1 at 2.29 and 3 at 2.33 Å) and 3 P at 3.02 Å", "Zn": "4 P (3 at 2.37 and 1 at 2.54 Å) and 3 Zn at 2.89 Å [ZnP₄ tetrahedron]", "P": "4 Zn (3 at 2.37 and 1 at 2.54 Å) and 3 Gd at 3.02 Å", "O": "4 Gd (1 at 2.29 and 3 at 2.33 Å)"}, "shortest_distances_of_other_pairs_Å": {"Gd–Zn": 3.55, "Gd–Gd": 3.65}, "lowest_mixture_of_other_formulas": [{"formula": "GdZn3P3", "space_group": "P6_3/mmc", "share_of_atoms": 0.583, "formation_energy_eV_per_atom": -0.736, "structure_is_by_analogy": true}, {"formula": "Gd2O3", "space_group": "Ia-3", "share_of_atoms": 0.417, "formation_energy_eV_per_atom": -3.722, "structure_is_from": "the Materials Project"}], "energy_above_that_mixture_meV_per_atom": -67}, "structure": {"cell": {"a": 3.91, "c": 30.517}, "sites": [["Gd", "6c", 0, 0, 0.1196], ["Zn", "6c", 0, 0, 0.3037], ["P", "6c", 0, 0, 0.387], ["O", "6c", 0, 0, 0.1946]], "relaxed_in": "r²SCAN", "before_relaxation": {"source": "a calculated one from the Materials Project", "space_group": "R-3m", "cell": {"a": 3.935, "c": 30.653}, "sites": [["Gd", "6c", 0, 0, 0.1196], ["Zn", "6c", 0, 0, 0.3037], ["P", "6c", 0, 0, 0.3875], ["O", "6c", 0, 0, 0.1947]]}}, "measured": ["Measurements find no magnetic order, down to 0.05 K, from heat capacity and magnetisation, on single crystals (Zhao et al., Advanced Science, 2025).", "The measured Weiss temperature is −12 ± 1 K, from the magnetic susceptibility, on a single crystal (Wan et al., arXiv:2503.12396, 2025)."], "notes_on_the_results": {"notes": ["Through its 3 P and 4 O, Gd shares edges with 9 Gd and 3 Zn, and corners with 6 Zn. Through its 4 P, Zn shares edges with 3 Gd and 3 Zn, and corners with 6 Gd and 6 Zn (Zn–P–Zn 111°).", "The formation energy is relative to ferromagnetic hcp Gd, hcp Zn, black P (measured enthalpies usually start from red P or else from white P, which lies higher) and O₂ molecules.", "Learned potentials relaxed some other structures of this formula and put them higher, and DFT didn't calculate them, so one may still be lower. The nearest is in space group P4/nmm, and is estimated to lie about 25 meV per atom higher.", "The relaxed crystal is itself among the listed phases, one from the Materials Project, and the Materials Project or the COD lists a sample in its space group."]}, "run_times": {"relaxation_and_ground_state": ["r²SCAN single point, 11 runs (spin-polarised): from 7 s (8 atoms, 100 k-points, light settings) to 16 s (8 atoms, 432 k-points) on 4 vCPUs (AMD EPYC), summing to 1.9 min.", "r²SCAN single point, 3 runs (16 atoms, spin-polarised): from 6 s (64 k-points, light settings) to 13 s (196 k-points) on 16 vCPUs (AMD EPYC), summing to 29 s.", "r²SCAN relaxation (8 atoms, 100 k-points, spin-polarised, 6 steps): 17 s on 4 vCPUs (AMD EPYC).", "r²SCAN single point with band energies, 3 runs (16 atoms, 196 k-points, spin-polarised): from 14 s (bands at 10 k-points) to 28 s (bands at 98 k-points) on 16 vCPUs (AMD EPYC), summing to 60 s.", "Together these used 33 vCPU-minutes."]}}